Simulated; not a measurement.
{"formula": "Cs3ZnF6", "space_group": "C2/m", "property": "orbital make-up of the electronic states", "method": {"name": "r²SCAN, with Löwdin's projections of the states", "program": "our DFT code", "known_error": "In our tests on 61 crystals, our DFT code and VASP agreed within 0.05 eV on a centre and 1 point on a share nine times in ten, but another choice of orbitals often changes a share by 10 to 60% of itself, and typically moves a centre by 0.1 eV, or by 0.3 for an early metal's d and 0.7 for a metal's p."}, "notes": ["Our DFT code projects the states on free atoms' orbitals, made orthogonal by Löwdin's method, and our own script averages over energy, so counts and shares are approximate.", "A shell's centre is the mean energy of the middle 80% of its filled states, over all its element's atoms, and its marks are the means around their 10% and 90% points. Its count includes its share of the bonds, so a formally empty shell has one too.", "What a shell has below the lowest energy that is counted, as in the 2s bands of N, O and F, is left out, so its count can be short.", "In our tests against measurement (in arXiv:1505.05245 and arXiv:2007.11150), r²SCAN put the d states of Zn and Cd 1.6 to 3.2 eV too high.", "Energies are from the Fermi level, and states are counted down to −12 eV, or −17 for Cs 5p and Zn 3d. A shell may have gaps between its marks, so its centre is a mean and needn't be a level. Weight in a distant band can pull a mark far out, and the centre too.", "Densities of states are of both spins, and are converged to about 5%, except beside narrow peaks and in dips. Those at the Fermi level are averaged over about 0.1 eV, so beside a steep edge they take in its tail.", "The empty d shell of Cs isn't projected on, though those of Ca, Sr and Ba are. So the other atoms' figures take in part of that weight, and can read up to about a fifth higher than they would beside one of those three.", "The rest of the states lies in shells that aren't named, such as most elements' outer s, or in no orbital, as between the atoms. Most metals' empty p shells aren't projected on, so their neighbours' counts and shares take in part of that weight.", "These states are calculated without spin–orbit coupling, which would split Cs 5p.", "The remaining notes are on the crystal's structure and ground state.", "Without a U, r²SCAN can turn an insulating oxide or halide with moments into a metal.", "r²SCAN can give a metal moments that are too large, or that the real one lacks, and can choose the wrong order."], "caution": "The crystal's structure or ground state is in some doubt; see the notes after the results.", "values": {"filled_shells": {"Cs 5p": {"electrons_per_atom": 5.9, "centre_eV": -5.69, "lower_mark_eV": -6.2, "upper_mark_eV": -4.3}, "Zn 3d": {"electrons_per_atom": 9.7, "centre_eV": -4.5, "lower_mark_eV": -5.4, "upper_mark_eV": -1.8}, "F 2p": {"electrons_per_atom": 5.7, "centre_eV": -1.83, "lower_mark_eV": -4.2, "upper_mark_eV": -1.0}}, "states_at_the_fermi_level_per_eV_per_atom": 0.5, "mean_states_per_eV_per_atom_in_ranges_from_the_fermi_level": {"−1.5 to 0 eV": 0.93, "−0.3 to 0 eV": 0.33, "0 to 0.3 eV": 0.33, "0 to 1.5 eV": 0.066}, "shares_at_the_fermi_level_percent": {"F 2p": 71, "Zn 3d": 24, "the rest": 5}, "states_at_the_fermi_level_per_eV_per_atom_of_its_element": {"Zn 3d": 1.22, "F 2p": 0.59}}, "structure": {"cell": {"a": 11.427, "b": 6.547, "c": 6.731, "beta": 124.96}, "sites": [["Cs", "2a", 0, 0, 0], ["Cs", "4i", 0.2457, 0, 0.743], ["Zn", "2d", 0, 0.5, 0.5], ["F", "4i", 0.2954, 0, 0.25], ["F", "8j", 0.0258, 0.2896, 0.3235]], "relaxed_in": "r²SCAN", "starting_structure": "a calculated one from the Open Quantum Materials Database"}, "ground_state": {"method": "r²SCAN", "program": "our DFT code", "energy_above_hull_meV_per_atom": 6, "magnetic_order": "ferromagnetic", "kind_of_order_is_decided_in_this_method": false}, "notes_on_the_results": {"notes": ["Within 1.5 eV of the Fermi level the density of states, per eV and atom and averaged over about 0.1 eV, is highest (3.35) at the lower end of that range. Within 1.5 eV of the Fermi level it is lowest (0.000) at the upper end of that range.", "The remaining notes are on the crystal's structure and ground state.", "The crystal's relaxation began in space group P-1 with 10 atoms in the primitive cell, and ended within 0.03 Å of the higher symmetry of space group C2/m.", "The magnetic order is undecided, since the lowest states are too close to rank with confidence."]}, "run_times": {"this_property": ["Our DFT code, r²SCAN single point with density of states (10 atoms, 7×7×7 k-mesh, 12×12×12 k-mesh for the density of states, spin-polarised): 2.5 min on 16 vCPUs (Intel Xeon)."]}}